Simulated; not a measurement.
{"formula": "Ba2CuBr6", "space_group": "P2_1/c", "property": "refractive index and optical absorption", "method": {"name": "r²SCAN+rVV10 by independent particles, moved to HSE06's gap, without excitons, local fields, phonons or spin–orbit coupling", "program": "dft", "known_error": "We have no test on magnets, and in our tests on 54 other crystals with direct gaps over 1.2 eV, it missed the refractive index measured below the gap by 3% on average."}, "notes": ["The onsets share the error of HSE06's gap. In our tests on 44 magnetic insulators of 3d metals, HSE06 missed the measured gap, mostly an edge of absorption, by 0.7 eV on average, and was usually too wide.", "The remaining notes are on the crystal's structure and ground state.", "Without a U, the gap in r²SCAN+rVV10 of a compound with moments on an open d shell can be several times too narrow.", "r²SCAN+rVV10 can choose the wrong magnetic order, or give one to a crystal that really has none."], "caution": "Some of these results are doubtful; see the notes after them.", "structure": {"cell": {"a": 6.717, "b": 8.476, "c": 11.897, "beta": 123.42}, "sites": [["Ba", "4e", 0.2934, 0.1122, 0.7384], ["Cu", "2a", 0, 0, 0], ["Br", "4e", 0.1587, 0.01, 0.2396], ["Br", "4e", 0.2254, 0.6832, 0.046], ["Br", "4e", 0.3516, 0.1536, 0.0389]], "relaxed_in": "r²SCAN+rVV10", "starting_structure": "a calculated one from the Alexandria database"}, "values": {"refractive_index_at_long_wavelengths": 1.95, "electronic_permittivity": 3.81, "refractive_index_at_589_nm": 2.13, "refractive_index_at_589_nm_by_polarisation": {"along b": 1.99, "at 17° from a": 2.11, "at 17° from c": 2.27}, "birefringence_at_long_wavelengths": 0.12, "birefringence_at_589_nm": 0.276, "abbe_number": null, "onset_of_direct_absorption_at_1_per_μm_eV": 2.27, "onset_above_band_gap_eV": 0.2, "onset_of_direct_absorption_at_10_per_μm_eV": 2.33, "direct_absorption_at_589_nm_per_μm": 0, "efficiency_of_an_ideal_solar_cell_0.5_μm_thick_by_direct_absorption_percent": 13.2}, "ground_state": {"method": "r²SCAN+rVV10", "program": "dft", "energy_above_hull_meV_per_atom": 16, "magnetic_order": "ferromagnetic", "kind_of_order_is_decided_in_this_method": false}, "notes_on_the_results": {"notes": ["Every transition is moved up by 1.31 eV, which makes the least direct gap 2.23 eV, as in HSE06. The band gap in HSE06 is 2.07 eV, and without a phonon or the flip of a spin nothing is absorbed between the two.", "The transition across r²SCAN+rVV10's least direct gap, at Γ, is forbidden or nearly so: its Kane energy 2|p|²/m is under 0.01 eV. No transition at that point up to 3.0 eV higher has a mean Kane energy of 1 eV.", "The polarisations' onsets lie close together: their spread, from where one reaches 1 per μm to where all do, is 0.02 eV.", "Up to 9 eV, the mean ε₂, smoothed by 0.1 eV, has peaks of 1.0 at 2.4 eV, 1.8 at 3.0 eV and 1.0 at 5.0 eV.", "The mean index rises by 0.0040 from 656 to 486 nm, for an Abbe number of 283.7, which doesn't count, since the crystal absorbs at or near those wavelengths.", "Sunlight (AM1.5G) offers 13.2 mA/cm² above the band gap of 2.07 eV, of which a film 500 nm thick on a mirror, with no reflection at its front, absorbs 8.2 by direct transitions. With only the radiative loss of a perfect absorber with that gap, a film's efficiency would be 13.2%. That is as uncertain as the absorption near the edge.", "The shift exceeds the gap that it corrects, so the strength of the absorption near the edge is uncertain. Where that absorption is strong, the index is uncertain too, even at long wavelengths. In a magnet one shift for all transitions is crude, and those within an ion's own shell, which colour many such crystals, are missing.", "The remaining notes are on the crystal's structure and ground state.", "The magnetic order is undecided, since the lowest states are too close to rank with confidence."]}, "run_times": {"this_property": ["HSE06 single point with band energies (18 atoms, 12 k-points, bands at 7 k-points, spin-polarised): 89 s on 16 vCPUs (Intel Xeon).", "r²SCAN+rVV10 single point with independent-particle optics (18 atoms, 72 k-points, 36-point k-mesh for the optics, 200 bands, k·p interpolation between the k-points, spin-polarised): 49 s on 16 vCPUs (AMD EPYC).", "r²SCAN+rVV10 single point with independent-particle optics (18 atoms, 72 k-points, 1 k-point for the optics, 49 empty bands, spin-polarised): 1.7 min on 16 vCPUs (Intel Xeon).", "Together these used 65 vCPU-minutes."]}}